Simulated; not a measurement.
{"formula": "Ba3MgTa2O9", "space_group": "P-3m1", "property": "band gap", "method": {"name": "HSE06, without phonons or spin–orbit coupling, but for the values that name the coupling", "program": "dft", "known_error": "In our tests on 35 oxides of early transition metals to which it gave over 4 eV, HSE06's gap was always wider than the measured one, mostly an edge of absorption, by 1.0 eV on average."}, "notes": ["The change that spin–orbit coupling makes to the gap is from HSE06 made self-consistent with it."], "structure": {"cell": {"a": 5.781, "c": 7.102}, "sites": [["Ba", "1a", 0, 0, 0], ["Ba", "2d", "1/3", "2/3", 0.3363], ["Mg", "1b", 0, 0, 0.5], ["Ta", "2d", "1/3", "2/3", 0.823], ["O", "3e", 0.5, 0, 0], ["O", "6i", 0.1719, 0.8281, 0.6752]], "relaxed_in": "r²SCAN", "starting_structure": "a measured one from the Crystallography Open Database"}, "values": {"band_gap_eV": 4.88, "gap_type": "indirect", "valence_top_at": "A", "conduction_bottom_at": "Γ", "least_direct_gap_eV": 5.07, "least_direct_gap_at": "Γ", "band_gap_with_spin_orbit_eV": 4.81, "least_direct_gap_with_spin_orbit_eV": 4.94}, "ground_state": {"method": "r²SCAN", "program": "dft", "energy_above_hull_meV_per_atom": 0, "band_gap_eV": 3.89, "band_gap_with_spin_orbit_eV": 3.8, "magnetic_order": "none"}, "run_times": {"this_property": ["HSE06 single point with band energies (15 atoms, 36 k-points, bands at 1 k-point): 30 s on 16 vCPUs (Intel Xeon).", "HSE06 single point (15 atoms, 18 k-points): 12 s on 16 vCPUs (Intel Xeon).", "HSE06+SOC single point (15 atoms, 18 k-points): 95 s on 16 vCPUs (Intel Xeon).", "Together these used 37 vCPU-minutes."]}}